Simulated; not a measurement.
{"formula": "FeB", "space_group": "Pnma", "property": "relaxed structure and ground state", "method": {"name": "PBEsol", "program": "VASP 6.6.1", "in_general": "The crystal is relaxed with density functional theory in VASP, a plane-wave PAW code, using PBEsol, a GGA functional, with spin. DFT starts from a learned potential's guess (PET-MAD or PET-OMat) where that lies near the starting structure, and from the starting structure too where the guess goes far. A few collinear magnetic orders are tried wherever a moment survives, and the relaxation keeps the starting symmetry unless such an order lowers it. All this is at 0 K, for perfectly ordered crystals, without zero-point energy, spin–orbit coupling, a Hubbard U or long-range dispersion forces. VASP gives the energies, forces and stresses, and our own optimiser moves the atoms and the cell, with the stress corrected for the finite cutoff."}, "values": {"volume_Å3_per_atom": 7.72, "density_g_per_cm3": 7.17, "formation_energy_eV_per_atom": -0.436, "band_gap_eV": 0.0, "magnetic_order": "ferromagnetic", "net_spin_moment_μB_per_formula_unit": 1.11, "largest_atomic_spin_moment_μB": 1.13}, "structure": {"cell": {"a": 5.318, "b": 2.936, "c": 3.955}, "sites": [["Fe", "4c", 0.1779, 0.25, 0.1215], ["B", "4c", 0.035, 0.25, 0.6207]], "relaxed_in": "PBEsol", "starting_structure": "a measured one from the Crystallography Open Database", "before_relaxation": {"space_group": "Pnma", "cell": {"a": 5.502, "b": 2.948, "c": 4.06}, "sites": [["Fe", "4c", 0.1771, 0.25, 0.1199], ["B", "4c", 0.0363, 0.25, 0.6141]]}}, "measured": ["Measured at 300 K: a = 5.502 Å, b = 2.948 Å and c = 4.060 Å (Bocarsly et al., Chemistry of Materials, 2019; COD 4003012). The relaxed volume is 6.2% smaller. In the measured cell, the relaxed fractional coordinates put every atom within 0.03 Å of its measured place."], "notes_on_the_results": {"notes": ["Relaxed FeB: space group Pnma, 8 atoms in the primitive cell, 7.72 Å³ per atom, 7.17 g/cm³", "Neighbours: Fe has 7 B (6 at 2.12 and 1 at 2.13 Å) and 10 Fe (6 at 2.58, 2 at 2.85 and 2 at 2.94 Å). B has 2 B at 1.79 Å (110° apart) and 7 Fe (6 at 2.12 and 1 at 2.13 Å).", "Formation energy: −0.436 eV per atom, from hcp Fe (space group P6_3/mmc, antiferromagnetic in PBEsol, unlike the real metal; PBEsol puts this form 36 meV per atom lower than bcc Fe) and α-rhombohedral B (space group R-3m).", "Magnetism: ferromagnetic, with a net moment of 1.11 μB per formula unit (μ₀M = 0.838 T). The moments within atomic spheres, whose radii are about 0.4 of each atom's shortest bond and so grow with it, are Fe 1.13, B −0.04 μB.", "This is the lowest state found from 19 collinear starts. On the structure relaxed from parallel spins, rougher runs with fewer k-points give the states these energies in meV per Fe, by the share of Fe–Fe pairs that are opposed: parallel, 0; 1/3 at 2.58 Å and half at 2.85 Å, +40; 5/12 at 2.58 Å and 1/4 at 2.85 Å, +48; all at 2.58 Å and none at 2.85 Å, +62. With each relaxed and with the full k-points, the best other state lies 30 meV per Fe higher. The list leaves out further states, from +66 up.", "Band gap (PBEsol): none, so it is a metal. The density of states at the Fermi level, averaged over about 0.1 eV, is 0.82 per eV per atom. Its spin polarisation is 79%, in favour of the minority spin."]}, "run_times": {"this_calculation": ["VASP, PBEsol single point, 15 runs (8 atoms): from 13 s (360 k-points, light settings) to 1.8 min (360 k-points, spin-polarised, light settings) on 16 vCPUs, summing to 12 min.", "VASP, PBEsol single point, 12 runs (spin-polarised): from 83 s (16 atoms, 192 k-points, light settings) to 14 min (32 atoms, 192 k-points) on 32 vCPUs, summing to 49 min.", "The learned potential PET-OMat, finite-difference Hessian to precondition DFT's relaxation, 4 runs: from 8 s (8 atoms) to 14 s (32 atoms) on 4 vCPUs (AMD EPYC), summing to 46 s.", "VASP, PBEsol relaxation (8 atoms, 320 k-points, spin-polarised, 4 steps): 3.8 min on 16 vCPUs (Intel Xeon).", "VASP, PBEsol relaxation, 3 runs (spin-polarised): from 7.2 min (16 atoms, 150 k-points, 4 steps) to 27 min (32 atoms, 84 k-points, 4 steps) on 32 vCPUs (AMD EPYC), summing to 46 min.", "VASP, PBEsol single point with band energies (8 atoms, 700 k-points, bands at 310 k-points, spin-polarised): 3.4 min on 16 vCPUs (AMD EPYC).", "Together these used 56 vCPU-hours."]}}